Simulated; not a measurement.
{"formula": "Sc2Ni3Al5", "space_group": "Cmc2_1", "property": "Bader charges", "method": {"name": "r²SCAN, with Bader's analysis of the density", "program": "our DFT code", "known_error": "In our tests on over 100 crystals, our DFT code's and VASP's mean charges of an element differed by 0.01 e in the median, and by about 0.3 e at most, in perchlorates, where our DFT code's match a calculation with all the electrons."}, "notes": ["Sites are numbered by element in the order of the structure's list, and are given only where an element's atoms differ by 0.05 e or more.", "A Bader charge is not an oxidation state: in a salt it's usually smaller, and in an alloy it also counts how the atoms share the space.", "Our own script averages the atoms' charges, and gives any maximum of the density on a bond between two like atoms of a non-metal or metalloid to those atoms.", "Electrons between the atoms, as in an electride, count as an atom's unless the density has a maximum there."], "structure": {"cell": {"a": 4.038, "b": 23.881, "c": 6.26}, "sites": [["Sc", "4a", 0, 0.0207, 0], ["Sc", "4a", 0, 0.3259, 0.0595], ["Ni", "4a", 0, 0.1089, 0.7536], ["Ni", "4a", 0, 0.2736, 0.5733], ["Ni", "4a", 0, 0.4541, 0.7807], ["Al", "4a", 0, 0.0972, 0.3662], ["Al", "4a", 0, 0.2074, 0.8635], ["Al", "4a", 0, 0.2126, 0.2746], ["Al", "4a", 0, 0.3734, 0.5267], ["Al", "4a", 0, 0.4453, 0.1731]], "relaxed_in": "r²SCAN", "starting_structure": "a calculated one from the Alexandria database"}, "values": {"mean_charges_e": {"Sc": 1.51, "Ni": -2.99, "Al": 1.19}, "charges_of_unlike_sites_e": {"Sc1": 1.53, "Sc2": 1.48, "Ni1": -2.68, "Ni2": -3.52, "Ni3": -2.76, "Al1": 0.89, "Al2": 1.49, "Al3": 1.07, "Al4": 1.32, "Al5": 1.17}, "mean_basin_volumes_Å3": {"Sc": 11.1, "Ni": 25.6, "Al": 10.4}}, "ground_state": {"method": "r²SCAN", "program": "our DFT code", "energy_above_hull_meV_per_atom": 73, "magnetic_order": "none"}, "run_times": {"this_property": ["Our DFT code, r²SCAN single point with Bader charges (20 atoms, 336 k-points): 23 s on 16 vCPUs (AMD EPYC)."]}}